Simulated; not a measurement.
{"series": "Competing phases: rutile TiO₂ with n times 1 Nd for Ti and 1 Ta for Ti, in the lowest arrangement found, stress-free", "what_changes": "the share", "about": "These values are gathered from the members' own records, and the series may have further members that aren't given here. A pair of members is compared in the methods that have both. The methods disagree on it if two put it in opposite orders, each by more than any stated margin, and it's otherwise too close to tell if one is within that margin. Signs are counted likewise. A percentage is null where the mean size is within the margin. Agreement between methods doesn't show that they're right.", "quantities": [{"quantity": "the anatase phase's energy over the rutile one's, in meV per formula unit", "methods_and_checks": [{"for": ["n = 0"], "about": "DFT in VASP at 0 K, in small ordered cells, from structures that the learned potential PET-MAD proposed. Each functional has its own relaxations, but for HSE06, which is on the r²SCAN+rVV10 structures. Of the checks against measurements that bear on such cells, r²SCAN+rVV10 passed none and missed 1, as the members' records say. Every method here puts undoped anatase, brookite and α-PbO₂-type TiO₂ below rutile, though all three are measured to lie above it."}, {"for": ["n = 1 in 16 formula units, Ti₁₄NdTaO₃₂", "n = 1 in 8 formula units, Ti₆NdTaO₁₆"], "about": "DFT in VASP at 0 K, in small ordered cells, from structures that the learned potential PET-MAD proposed. Each functional has its own relaxations, but for HSE06, which is on the r²SCAN+rVV10 structures. Of the checks against measurements that bear on such cells, r²SCAN+rVV10 passed none and missed 1, as the members' records say. A doped cell is one arrangement in one shape of cell, either of which can decide the sign of a change. Every method here puts undoped anatase, brookite and α-PbO₂-type TiO₂ below rutile, though all three are measured to lie above it."}], "members": [{"member": "n = 0", "r²SCAN+rVV10": -4.3, "PBEsol": -62.8, "LDA": -34.6, "HSE06": -91.3}, {"member": "n = 1 in 16 formula units, Ti₁₄NdTaO₃₂", "note": "The rutile cell is partly rebuilt, since its framework has 2 bonds that the ideal phase lacks. ", "r²SCAN+rVV10": 8.2, "PBEsol": -53.1, "LDA": -20.3, "HSE06": -90.2}, {"member": "n = 1 in 8 formula units, Ti₆NdTaO₁₆", "note": "As the cell repeats, its added Nd and Ta atoms form endless rows of sites under 4.7 Å apart. The rutile cell ends in another form in PBEsol than in r²SCAN+rVV10 and the LDA, so their values are for different structures, in which some distances differ by about 0.6 Å or more, even at one volume. The rutile cell is partly rebuilt, since in PBEsol and the LDA its framework has 1 bond that the ideal phase lacks. The functionals end in different forms of the rutile cell, whose framework's bonds number 47 in r²SCAN+rVV10, 45 in PBEsol and 49 in the LDA. ", "r²SCAN+rVV10": -55.4, "PBEsol": -95.4, "LDA": -80.5, "HSE06": -137.2}], "agreement": {"margin": 1.5, "all methods": {"on_each_member's_sign": {"agree": 2, "disagree": 1}, "on_each_pair's_order": {"agree": 2, "disagree": 0, "too_close_to_tell": 1}}, "PBEsol against r²SCAN+rVV10": {"on_each_member's_sign": {"agree": 2, "disagree": 1}, "on_each_pair's_order": {"agree": 3, "disagree": 0}, "mean_difference": -53.3, "mean_absolute_difference_as_percent_of_the_mean_size": 235.3, "mean_absolute_difference_in_changes_between_members_as_percent_of_their_mean_size": 33.5}, "LDA against r²SCAN+rVV10": {"on_each_member's_sign": {"agree": 2, "disagree": 1}, "on_each_pair's_order": {"agree": 3, "disagree": 0}, "mean_difference": -28.0, "mean_absolute_difference_as_percent_of_the_mean_size": 123.6, "mean_absolute_difference_in_changes_between_members_as_percent_of_their_mean_size": 8.2}, "HSE06 against r²SCAN+rVV10": {"on_each_member's_sign": {"agree": 2, "disagree": 1}, "on_each_pair's_order": {"agree": 2, "disagree": 0, "too_close_to_tell": 1}, "mean_difference": -89.1, "mean_absolute_difference_as_percent_of_the_mean_size": 393.5, "mean_absolute_difference_in_changes_between_members_as_percent_of_their_mean_size": 26.1}}}, {"quantity": "the α-PbO₂-type phase's energy over the rutile one's, in meV per formula unit", "methods_and_checks": [{"for": ["n = 0"], "about": "DFT in VASP at 0 K, in small ordered cells, from structures that the learned potential PET-MAD proposed. Each functional has its own relaxations, but for HSE06, which is on the r²SCAN+rVV10 structures. Of the checks against measurements that bear on such cells, r²SCAN+rVV10 passed none and missed 1, as the members' records say. Every method here puts undoped anatase, brookite and α-PbO₂-type TiO₂ below rutile, though all three are measured to lie above it."}, {"for": ["n = 1 in 16 formula units, Ti₁₄NdTaO₃₂", "n = 1 in 8 formula units, Ti₆NdTaO₁₆"], "about": "DFT in VASP at 0 K, in small ordered cells, from structures that the learned potential PET-MAD proposed. Each functional has its own relaxations, but for HSE06, which is on the r²SCAN+rVV10 structures. Of the checks against measurements that bear on such cells, r²SCAN+rVV10 passed none and missed 1, as the members' records say. A doped cell is one arrangement in one shape of cell, either of which can decide the sign of a change. Every method here puts undoped anatase, brookite and α-PbO₂-type TiO₂ below rutile, though all three are measured to lie above it."}], "members": [{"member": "n = 0", "r²SCAN+rVV10": -26.6, "PBEsol": -22.4, "LDA": -28.5, "HSE06": -6.2}, {"member": "n = 1 in 16 formula units, Ti₁₄NdTaO₃₂", "note": "The rutile cell is partly rebuilt, since its framework has 2 bonds that the ideal phase lacks. The α-PbO₂-type cell is partly rebuilt, since its framework has 3 bonds that the ideal phase lacks. ", "r²SCAN+rVV10": -67.8, "PBEsol": -58.8, "LDA": -72.7, "HSE06": -44.5}, {"member": "n = 1 in 8 formula units, Ti₆NdTaO₁₆", "note": "As the cell repeats, its added Nd and Ta atoms form endless rows of sites under 4.7 Å apart. The rutile cell ends in another form in PBEsol than in r²SCAN+rVV10 and the LDA, so their values are for different structures, in which some distances differ by about 0.6 Å or more, even at one volume. The rutile cell is partly rebuilt, since in PBEsol and the LDA its framework has 1 bond that the ideal phase lacks. The functionals end in different forms of the rutile cell, whose framework's bonds number 47 in r²SCAN+rVV10, 45 in PBEsol and 49 in the LDA. The α-PbO₂-type cell is partly rebuilt, since its framework has 4 bonds that the ideal phase lacks. ", "r²SCAN+rVV10": -150.0, "PBEsol": -121.6, "LDA": -178.1}], "agreement": {"margin": 1.5, "all methods": {"on_each_member's_sign": {"agree": 3, "disagree": 0}, "on_each_pair's_order": {"agree": 3, "disagree": 0}}, "PBEsol against r²SCAN+rVV10": {"on_each_member's_sign": {"agree": 3, "disagree": 0}, "on_each_pair's_order": {"agree": 3, "disagree": 0}, "mean_difference": 13.9, "mean_absolute_difference_as_percent_of_the_mean_size": 17.0, "mean_absolute_difference_in_changes_between_members_as_percent_of_their_mean_size": 19.6}, "LDA against r²SCAN+rVV10": {"on_each_member's_sign": {"agree": 3, "disagree": 0}, "on_each_pair's_order": {"agree": 3, "disagree": 0}, "mean_difference": -11.6, "mean_absolute_difference_as_percent_of_the_mean_size": 14.3, "mean_absolute_difference_in_changes_between_members_as_percent_of_their_mean_size": 21.2}, "HSE06 against r²SCAN+rVV10": {"on_each_member's_sign": {"agree": 2, "disagree": 0}, "on_each_pair's_order": {"agree": 1, "disagree": 0}, "mean_difference": 21.9, "mean_absolute_difference_as_percent_of_the_mean_size": 46.3, "mean_absolute_difference_in_changes_between_members_as_percent_of_their_mean_size": 7.0}}}]}